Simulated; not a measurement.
{"formula": "C12H14Cl2N2OSZn", "space_group": "P-1", "property": "band gap", "method": {"name": "HSE06, without phonons or spin–orbit coupling, but for the values that name the coupling", "program": "dft", "known_error": ""}, "notes": ["Coordinates of k are in the reciprocal axes of the conventional cell."], "structure": {"cell": {"a": 7.724, "b": 9.402, "c": 9.803, "alpha": 84.29, "beta": 87.11, "gamma": 84.91}, "sites": [["N", "2i", 0.1111, 0.1927, 0.451], ["N", "2i", 0.3248, 0.0061, 0.3311], ["H", "2i", 0.0195, 0.8382, 0.1646], ["H", "2i", 0.0306, 0.6122, 0.5687], ["H", "2i", 0.1225, 0.6194, 0.3194], ["H", "2i", 0.1664, 0.9688, 0.738], ["H", "2i", 0.1491, 0.4318, 0.825], ["H", "2i", 0.2517, 0.8454, 0.9986], ["H", "2i", 0.2985, 0.4301, 0.9572], ["H", "2i", 0.317, 0.8128, 0.639], ["H", "2i", 0.3482, 0.6756, 0.0714], ["H", "2i", 0.3435, 0.5266, 0.7925], ["H", "2i", 0.405, 0.7388, 0.8981], ["H", "2i", 0.4079, 0.2799, 0.7382], ["H", "2i", 0.4599, 0.952, 0.1549], ["H", "2i", 0.4818, 0.351, 0.488], ["Zn", "2i", 0.1945, 0.1988, 0.24], ["C", "2i", 0.0112, 0.2981, 0.5039], ["C", "2i", 0.016, 0.172, 0.7269], ["C", "2i", 0.0393, 0.707, 0.358], ["C", "2i", 0.122, 0.0629, 0.6724], ["C", "2i", 0.1685, 0.0772, 0.533], ["C", "2i", 0.2427, 0.4932, 0.868], ["C", "2i", 0.2852, 0.9704, 0.4647], ["C", "2i", 0.3014, 0.7369, 0.978], ["C", "2i", 0.3527, 0.8416, 0.5323], ["C", "2i", 0.4321, 0.9172, 0.2619], ["C", "2i", 0.4633, 0.7487, 0.4598], ["C", "2i", 0.5043, 0.7872, 0.3225], ["O", "2i", 0.0683, 0.7361, 0.7906], ["S", "2i", 0.1237, 0.6493, 0.9244], ["Cl", "2i", 0.2405, 0.13, 0.0198], ["Cl", "2i", 0.3239, 0.41, 0.2366]], "relaxed_in": "r²SCAN+rVV10", "starting_structure": "a measured one from the Crystallography Open Database"}, "values": {"band_gap_eV": 3.86, "gap_type": "indirect", "valence_top_at": "zone-boundary point k = (0, 0, 0.5)", "conduction_bottom_at": "zone-boundary point k = (0.5, 0, 0.5)", "least_direct_gap_eV": 3.9, "least_direct_gap_at": "zone-boundary point k = (0, 0, 0.5)", "band_gap_with_spin_orbit_eV": 3.86}, "ground_state": {"method": "r²SCAN+rVV10", "program": "dft", "energy_above_hull_meV_per_atom": 222, "band_gap_eV": 2.94, "magnetic_order": "none"}, "notes_on_the_results": {"notes": ["Spin–orbit coupling doesn't change the gap in r²SCAN on this structure, and so is taken not to change HSE06's.", "The remaining notes are on the crystal's structure and ground state.", "Its volume ends 6% smaller than in the measured structure from which it began. The calculation leaves out thermal and zero-point expansion."]}, "run_times": {"this_property": ["HSE06 single point with band energies (66 atoms, 18 k-points, bands at 8 k-points): 63 s on 32 vCPUs (Intel Xeon).", "r²SCAN single point, 2 runs (66 atoms): 12 s (18 k-points) and 42 s (60 k-points) on 16 vCPUs (Intel Xeon).", "r²SCAN single point with band energies, 3 runs (66 atoms, 18 k-points): from 19 s (bands at 15 k-points) to 50 s (bands at 96 k-points) on 16 vCPUs (Intel Xeon), summing to 1.7 min.", "r²SCAN+SOC single point with band energies (66 atoms, 18 k-points, with a search for the band edges over many further k-points): 48 s on 16 vCPUs (Intel Xeon).", "Together these used 88 vCPU-minutes.", "Of these, the runs added for a study of the band edges with spin–orbit coupling (methods run: r²SCAN, r²SCAN+SOC) used 54 vCPU-minutes.", "A calculation may also rest on runs that weren't added for it."]}}